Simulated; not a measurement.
{"formula": "Co3RhIr12", "space_group": "P4/mmm", "property": "magnetic moments under pressure", "method": {"name": "r²SCAN, from cells of slightly less and more volume with the shape and atoms relaxed, at 0 K", "program": "dft", "known_error": "In our tests of r²SCAN on three strongly magnetic metals, the net moment's fall with pressure was within 12% of the measured one in two of them, but three times too small in YFe₂, and in 29 crystals whose d ln m/d ln V was 1 or more, another meta-GGA found no magnetic order in half, and typically differed by a factor of two in the rest."}, "notes": ["The values leave out spin–orbit coupling.", "The remaining notes are on the crystal's structure and ground state.", "r²SCAN puts the magnetic metals Cr, Fe and Co too low in energy beside many of their compounds, so one that has been made can seem unstable, most of all where that element is among its competing phases.", "r²SCAN can give a metal moments that are too large, or that the real one lacks, and can choose the wrong order."], "structure": {"cell": {"a": 3.796, "c": 15.182}, "sites": [["Co", "1a", 0, 0, 0], ["Co", "2g", 0, 0, 0.2485], ["Rh", "1b", 0, 0, 0.5], ["Ir", "1c", 0.5, 0.5, 0], ["Ir", "1d", 0.5, 0.5, 0.5], ["Ir", "2h", 0.5, 0.5, 0.2486], ["Ir", "4i", 0, 0.5, 0.1243], ["Ir", "4i", 0, 0.5, 0.373]], "relaxed_in": "r²SCAN", "starting_structure": "a calculated one from the Alexandria database"}, "values": {"log_moment_slope_with_log_volume": 1.25, "hydrostatic_bulk_modulus_GPa": 327}, "ground_state": {"method": "r²SCAN", "program": "dft", "energy_above_hull_meV_per_atom": 36, "magnetic_order": "antiferromagnetic"}, "notes_on_the_results": {"notes": ["With 2% less and more volume (steps of 0.02 in ln V), and the shape and atoms relaxed, in the same magnetic order, the pressure changes by +6.86 and −6.22 GPa, which is a bulk modulus of 327 GPa. Each 1% of volume changes a by 0.33% and c by 0.33%.", "The integral of the spin density's size, which is 0.47 μB per atom, changes by −2.64% when squeezed and by +2.38% when stretched, so d ln m/d ln V is 1.25."]}, "run_times": {"this_property": ["r²SCAN relaxation in a fixed cell, 6 runs (32 atoms, 200 k-points, spin-polarised): from 1.7 min (3 steps) to 6.4 min (2 steps) on 16 vCPUs, summing to 21 min."]}}